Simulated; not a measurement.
{"formula": "Sr3In5", "space_group": "Cmcm", "property": "phonon-limited electrical resistivity", "method": {"name": "Harmonic phonons and their coupling to the electrons by linear response in r²SCAN, without spin–orbit coupling, and then the Boltzmann equation, whose result our own script scales to the converged plasma energy", "program": "dft", "known_error": "In our tests it gave 0.35 to 1.6 times the measured resistivities of 37 compounds, and typically 0.85 times."}, "notes": ["The mesh of phonons stands for a supercell 12 Å wide. The electrons' smearing of 0.4 eV, with which the phonons were calculated, can hide a weak charge-density wave. For the sums over the Fermi surface, the phonons and their coupling were interpolated onto a much denser mesh.", "The resistivity that is given without an axis is the inverse of the conductivity's mean over directions, the mean free path is a mean too, and the plasma energy a root mean square.", "In our tests on 20 superconductors, λ in r²SCAN was typically 1.5 times the value inferred from experiment."], "caution": "Some of these results are doubtful; see the notes after them.", "structure": {"cell": {"a": 4.981, "b": 12.007, "c": 16.772}, "sites": [["Sr", "4c", 0, 0.1347, 0.25], ["Sr", "8f", 0, 0.412, 0.1091], ["In", "4c", 0, 0.8443, 0.25], ["In", "8f", 0, 0.1162, 0.0333], ["In", "8f", 0, 0.2914, 0.6013]], "relaxed_in": "r²SCAN", "starting_structure": "a calculated one from the Materials Cloud three-dimensional crystals database, as copied in the data set Massive Atomic Diversity"}, "values": {"resistivity_300K_microohm_cm": 43, "resistivity_by_axis_300K_microohm_cm": {"a": 24, "b": 86, "c": 60}, "resistivity_rise_300K_percent_per_K": 0.34, "resistivity_77K_microohm_cm": 8.8, "resistivity_of_8nm_wire_along_best_of_three_axes_300K_microohm_cm": 42, "current_weighted_mean_free_path_300K_nm": 10, "drude_lifetime_300K_fs": 18, "electronic_thermal_conductivity_by_wiedemann_franz_300K_W_per_m_K": 17, "plasma_energy_eV": 2.6, "plasma_energy_by_axis_eV": {"a": 3.4, "b": 1.8, "c": 2.2}, "root_mean_square_fermi_speed_1e6_m_per_s": 0.52, "states_of_both_spins_at_fermi_level_per_eV_per_atom": 0.29, "electron_phonon_coupling_lambda": 0.23, "transport_electron_phonon_coupling": 0.24, "phonon_energy_below_which_half_of_the_transport_coupling_lies_meV": 11, "phonon_energy_below_which_half_of_the_resistivity_at_77K_lies_meV": 10}, "ground_state": {"method": "r²SCAN", "program": "dft", "energy_above_hull_meV_per_atom": 3, "magnetic_order": "none"}, "notes_on_the_results": {"notes": ["In μΩ cm, the resistivity is 1207 times the transport coupling, λ_tr, over the square of the plasma energy in eV, times 0.98 for how fully 300 K excites the phonons, and times 0.97 for the rest: the current favours the states that scatter least, and the bands change within kT of the Fermi level. The rise with temperature and the value at 77 K are by Ziman's formula, which at 77 K lay 10 to 80% above the full Boltzmann equation in our tests.", "The wire is a square one along a, the best of three directions at right angles, whose walls scatter every electron diffusely. Wires in other directions may differ: in our two tests on cubic metals, they gave up to 7% more in NiAl, and about twice as much in ReO₃.", "The mean free path isn't scaled to the converged plasma energy, and its convergence with the mesh for the Fermi surface wasn't checked. With an eighth of the points on the mesh for the Fermi surface, the resistivity comes out 1% lower, and the wire's differs by 1%. The full mesh's density of states is within 3% of the converged one. The phonons' own mesh wasn't refined. The phonons were calculated directly at none of the wavevectors that would double the primitive cell, so an instability there could be missed."]}, "run_times": {"this_property": ["r²SCAN single point (16 atoms, 24 k-points): 9 s on 4 vCPUs (Intel Xeon).", "r²SCAN single point (16 atoms, 160 k-points): 14 s on 16 vCPUs (Intel Xeon).", "r²SCAN relaxation (16 atoms, 96 k-points, 2 steps): 10 s on 16 vCPUs (Intel Xeon).", "r²SCAN DFPT electron–phonon coupling with its ground state, Boltzmann resistivity and Eliashberg equations (16 atoms, 135 k-points, 5-point q-mesh, 2,560-point fine k- and q-mesh): 3.9 h on 60 vCPUs (Intel Xeon).", "Together these used 234 vCPU-hours."]}}